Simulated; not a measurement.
{"material": "amorphous La₆₆Si₁₉Zr₁₅ oxide", "nominal_atomic_percent": {"La": 24.72, "O": 62.55, "Si": 7.12, "Zr": 5.62}, "how_its_cells_were_made": "The learned potential PET-MAD-S 1.6 cooled 6 melts of about 98 atoms (starting temperature 3400 to 4100 K) at 80 to 230 K/ps, with its pressure corrected to DFT's, to 45% of their starting temperature, and then to 300 K in a few ps. VASP, in r²SCAN+rVV10 without spin, then relaxed each glass's atoms and volume at 0 K. Springs kept the hot anions from pairing. So fast a quench leaves more disorder than a real glass has, and the composition may really crystallise or unmix.", "cell": "Number 1 of 6. One cell's values scatter about the glass's.", "atoms_in_the_cell": {"La": 24, "O": 62, "Si": 7, "Zr": 6}, "structure": {"method": "A learned potential's quench, last relaxed in r²SCAN+rVV10 by our DFT code.", "cubic_cell_side_angstrom": 11.476, "positions_angstrom": {"La": [[10.93, 8.47, 6.43], [6.07, 3.13, 7.81], [3.38, 1.02, 9.9], [10.87, 3.31, 9.59], [4.65, 1.97, 2.01], [0.7, 0.11, 4.78], [11.13, 9.01, 2.31], [4.38, 4.81, 4.82], [1.89, 8.56, 10.7], [7.93, 5.04, 10.48], [11.31, 0.04, 8.4], [8.2, 1.36, 11.05], [7.75, 3.92, 3.8], [10.83, 4.41, 5.94], [5.08, 0.49, 5.34], [7.53, 6.34, 6.61], [7.74, 11.42, 2.86], [5.0, 6.81, 9.67], [5.68, 9.93, 0.11], [10.44, 5.35, 1.34], [9.25, 9.19, 10.63], [7.56, 10.33, 7.66], [4.68, 8.43, 3.57], [0.25, 0.8, 0.77]], "O": [[6.4, 0.69, 1.0], [7.03, 7.57, 4.12], [4.65, 0.1, 7.89], [5.97, 8.31, 7.8], [9.55, 7.69, 1.11], [9.45, 3.44, 0.19], [3.34, 7.76, 7.74], [6.53, 5.35, 8.51], [7.54, 2.96, 9.57], [4.14, 8.68, 10.47], [10.38, 1.04, 10.27], [3.25, 6.52, 3.58], [2.73, 5.91, 9.76], [0.0, 9.41, 4.48], [9.71, 9.86, 8.39], [4.02, 2.82, 11.47], [8.94, 7.3, 9.22], [9.87, 5.34, 7.95], [0.97, 10.13, 6.86], [6.49, 9.45, 2.18], [10.51, 5.61, 10.43], [4.05, 11.19, 3.13], [5.51, 4.27, 2.47], [1.28, 2.87, 5.29], [9.55, 0.08, 1.43], [9.99, 0.13, 6.12], [9.05, 5.44, 5.02], [1.93, 1.15, 7.87], [2.14, 10.45, 9.31], [3.74, 3.13, 8.81], [8.86, 9.15, 3.38], [3.17, 4.98, 6.74], [3.59, 5.44, 0.94], [7.12, 8.03, 11.41], [6.92, 10.19, 4.94], [0.08, 9.84, 11.46], [5.85, 5.22, 11.37], [0.2, 7.33, 8.8], [3.11, 0.18, 0.72], [0.81, 7.05, 1.69], [2.82, 0.18, 5.61], [1.07, 4.18, 8.04], [0.64, 6.44, 6.26], [3.29, 9.15, 1.64], [6.37, 1.73, 3.71], [4.29, 2.63, 6.05], [1.39, 10.82, 2.51], [5.07, 6.95, 5.77], [4.24, 9.45, 6.0], [10.11, 2.32, 7.48], [9.27, 2.47, 4.98], [0.43, 4.58, 3.42], [0.63, 1.91, 2.93], [7.65, 1.23, 6.84], [7.46, 10.69, 10.02], [5.58, 6.87, 1.95], [1.19, 4.48, 0.67], [1.44, 2.38, 10.48], [6.54, 4.38, 5.72], [2.78, 3.6, 3.18], [8.13, 5.57, 1.93], [8.53, 8.55, 6.07]], "Si": [[4.67, 8.1, 6.82], [10.31, 6.46, 9.06], [9.2, 1.54, 6.33], [1.28, 3.18, 3.67], [7.85, 8.87, 4.63], [2.94, 10.68, 2.03], [5.2, 5.42, 1.36]], "Zr": [[2.66, 4.09, 10.83], [7.64, 7.59, 1.9], [2.9, 10.57, 7.33], [2.05, 5.64, 2.3], [2.58, 2.92, 7.13], [1.9, 6.09, 7.76]]}}, "density": {"method": "The volume that VASP's r²SCAN+rVV10 gave after the learned potential's quench.", "known_error": "It was 4% from the measured density (root mean square) in 45 oxide glasses and dense films.", "g_per_cm3": 5.57}, "thermal_conductivity": {"method": "Calculated by the harmonic theory of Allen and Feldman, in r²SCAN+rVV10 without spin, by our plane-wave PAW DFT code. That relaxed the cell's atoms again at its volume, to 0.003 eV/Å, and found its force constants by perturbation theory, at 500 eV and Γ. They were interpolated to 4×4×4 wavevectors, with the long-ranged forces of the Born charges. A mode's diffusivity sums its couplings to the others by the heat flux, and we gave that sum's delta function a Gaussian's standard deviation of 0.94 meV, which is four spacings of the lower half of the modes. The modes have Bose–Einstein statistics, and the structure is frozen at every temperature. Anharmonicity, the long free paths of sound waves, any electrons' heat and a film's interfaces are left out.", "known_error": "It usually reads low, and it failed its check on films. For about 55 bulk oxide glasses at room temperature, it gave a median 0.8 of the measured value, and 0.65 to 1.1 for eight in ten. About a quarter of those were measured as diffusivities, which we multiplied by our own heat capacities. For 19 oxide and nitride films the median was 0.8 too, but that range was 0.5 to 1.6, and it predicted the changes between one laboratory's films no better than assuming none. In–Zn and In–Ga–Zn oxides read 0.45 to 0.75, and no oxide of Hf or Zr could be checked. Other temperatures are nearly unchecked, and the cold values can be much lower still, as Si₃N₄'s was at 100 K.", "at_300_k_w_per_m_k": 0.66, "along_x_y_and_z_at_300_k_w_per_m_k": [0.672, 0.635, 0.675], "by_temperature_w_per_m_k": {"100 K": 0.372, "150 K": 0.492, "200 K": 0.571, "250 K": 0.624, "300 K": 0.66, "400 K": 0.704, "500 K": 0.727, "600 K": 0.741}}, "dielectric_response": {"method": "Perturbation theory in r²SCAN+rVV10 by our DFT code, on a shifted 2×2×2 mesh, with the ions' part from the harmonic modes at Γ. One soft mode can dominate that part in a cell.", "known_error": "These weren't themselves checked against measurements. In 356 oxide cells both constants were a median 2% above those of a method in VASP, whose static constant erred by about 25% against measured oxides. That one was 1.6 to 1.8 times too high for five of nine films with much La or Zr, and only 0.4 to 0.6 of the four highest measured constants, those of Nb₂O₅, SrTa₂O₆, LaLuO₃ and a bismuth borate.", "electronic_dielectric_constant": 3.93, "static_dielectric_constant": 19.6, "mean_born_charges_e": {"La": 4.1, "O": -2.4, "Si": 3.16, "Zr": 4.76}}, "notes_on_the_results": {"remarks": ["1 of the 6 melts showed Bragg peaks at first, and ended amorphous only when cooled again, faster."]}, "run_times": ["r²SCAN+rVV10 relaxation, perturbation theory with a field and Allen–Feldman sums in our DFT code (99 atoms): 645 s on 16 vCPUs (AMD EPYC)."]}